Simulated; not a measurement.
{"formula": "Sr2MgSb2", "space_group": "Cmc2_1", "property": "band gap", "method": {"name": "HSE06, without phonons or spin–orbit coupling, but for the values that name the coupling", "program": "dft", "known_error": "In our tests on 150 semiconductors to which it gave 1 to 4 eV, HSE06 missed the measured gap by 0.3 eV on average, and was up to about 1 eV too narrow in ionic ones."}, "notes": ["HSE06's band edges were sought on its k-mesh, at points where the ground state's bands lie at or near their edges, and where its own levels pointed to a narrower gap. So a place that symmetry doesn't fix is usually taken from those bands, and is only rough.", "The change that spin–orbit coupling makes to the gap is from HSE06 made self-consistent with it.", "In our tests on 16 gaps under 4 eV, HSE06 with the coupling was 0.2 eV narrower than measured on average, and it can be 1 eV narrower in an ionic crystal.", "Coordinates of k are in the reciprocal axes of the conventional cell."], "values": {"band_gap_eV": 1.36, "gap_type": "indirect", "valence_top_at": "near k = (0.04, 0.11, 0)", "conduction_bottom_at": "zone-boundary point k = (0, 1, 0)", "least_direct_gap_eV": 1.61, "least_direct_gap_at": "zone-boundary point k = (0, 1, 0)", "band_gap_with_spin_orbit_eV": 1.17, "least_direct_gap_with_spin_orbit_eV": 1.48}, "structure": {"cell": {"a": 4.766, "b": 17.834, "c": 7.938}, "sites": [["Sr", "4a", 0, 0.0293, 0], ["Sr", "4a", 0, 0.2027, 0.3264], ["Mg", "4a", 0, 0.4051, 0.1545], ["Sb", "4a", 0, 0.1713, 0.7423], ["Sb", "4a", 0, 0.4364, 0.7891]], "relaxed_in": "r²SCAN+rVV10", "starting_structure": "a calculated one, made by putting other elements into a structure from the Materials Project or the Crystallography Open Database and relaxing it with the learned potential PET-OMat"}, "ground_state": {"method": "r²SCAN+rVV10", "program": "dft", "energy_above_hull_meV_per_atom": 0, "band_gap_eV": 1.17, "band_gap_with_spin_orbit_eV": 1.01, "magnetic_order": "none"}, "run_times": {"this_property": ["HSE06 single point with band energies, 2 runs (10 atoms, bands at 2 k-points): 46 s (36 k-points) and 54 s (48 k-points) on 16 vCPUs (AMD EPYC).", "HSE06+SOC single point with band energies (10 atoms, 36 k-points, bands at 2 k-points): 3.8 min on 32 vCPUs (AMD EPYC).", "Together these used 2.4 vCPU-hours."]}}